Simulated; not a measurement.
{"formula": "Bi3OsO8", "space_group": "P-1", "property": "relaxed structure and formation energy", "method": {"name": "r²SCAN", "program": "dft", "known_error": "On oxides and halides in our tests, it missed measured formation enthalpies by 0.07 eV per atom and volumes by 1% on average. Its competing phases and elements may have used any of our builds. Put on one zero, their energies agreed within 0.13 meV per atom in nine of ten, but about one magnetic run in fifty ended in another state."}, "notes": ["A learned potential took the relaxation's first steps, and DFT finished it. No distortion of lower symmetry was looked for, except any that an order of spins or orbitals brings, so the crystal may be unstable against one.", "The values with spin–orbit coupling rest on a further run, with no atom moved and the spins started along c. All the others leave it out. In our tests on four compounds of Pb, formation energies lay 0.12 eV per atom below measured enthalpies on average without the coupling, and 0.03 below with it.", "The hull is built from a list of measured and predicted phases of these elements, in the same method. Most of those were relaxed by a learned potential and then loosely by DFT, which in a few left the potential's cell as it was.", "In our tests the cohesive energies of 22 transition metals missed by 0.4 eV per atom on average, and a compound carries its elements' errors in proportion.", "Without spin–orbit coupling, which lowers free atoms of Tl, Pb, Bi and Po, the cohesive energy is too high.", "A label such as Bi1 counts that element's sites, in the structure's order.", "The formation energy is relative to rhombohedral Bi, hcp Os and O₂ molecules.", "The magnetic orders were compared without spin–orbit coupling, which is strong on Os, and can change which is lowest.", "r²SCAN can choose the wrong magnetic order, or give one to a crystal that really has none."], "caution": "Some of these results are doubtful; see the notes after them.", "structure": {"cell": {"a": 6.389, "b": 7.342, "c": 7.619, "alpha": 112.27, "beta": 91.43, "gamma": 93.95}, "sites": [["Bi", "2i", 0.1718, 0.4053, 0.1444], ["Bi", "2i", 0.2651, 0.3049, 0.6057], ["Bi", "2i", 0.2874, 0.8897, 0.1931], ["Os", "2i", 0.2378, 0.816, 0.6783], ["O", "2i", 0.0106, 0.6749, 0.1615], ["O", "2i", 0.053, 0.1528, 0.2973], ["O", "2i", 0.1715, 0.5943, 0.462], ["O", "2i", 0.2038, 0.6678, 0.831], ["O", "2i", 0.2627, 0.9771, 0.5109], ["O", "2i", 0.3128, 0.0434, 0.8732], ["O", "2i", 0.4553, 0.6459, 0.2052], ["O", "2i", 0.4723, 0.2354, 0.3502]], "relaxed_in": "r²SCAN", "before_relaxation": {"source": "a guess, made by putting other elements into another crystal's structure, and relaxing or resizing it with learned potentials", "space_group": "Cmcm", "cell": {"a": 8.364, "b": 12.004, "c": 6.296}, "sites": [["Bi", "4c", 0, 0.0974, 0.25], ["Bi", "8g", 0.2128, 0.3871, 0.25], ["Os", "4c", 0, 0.6814, 0.25], ["O", "4c", 0, 0.5227, 0.25], ["O", "4c", 0, 0.8372, 0.25], ["O", "8e", 0.1641, 0, 0], ["O", "8f", 0, 0.316, 0.0481], ["O", "8g", 0.2241, 0.6879, 0.25]]}}, "values": {"formation_energy_eV_per_atom": -1.218, "energy_above_hull_meV_per_atom": 0, "cohesive_energy_eV_per_atom": 4.36, "band_gap_eV": 0.4, "gap_is_direct": false, "least_direct_gap_eV": 0.54, "density_g_per_cm3": 9.53, "volume_Å3_per_atom": 13.73, "magnetic_order": "antiferromagnetic", "kind_of_order_is_decided_in_this_method": true, "net_moment_μB_per_formula_unit": 0.0, "formation_energy_with_spin_orbit_eV_per_atom": -1.099, "band_gap_with_spin_orbit_eV": 0.3, "dimensions_of_bonding": 3, "is_polar": false, "nearest_neighbours_Å": {"Os–O": 1.79, "Bi–O": 2.18}, "neighbours": {"Bi1 and Bi2": "7 O at 2.19 to 2.90 Å [1 more O at 3.02 to 3.06 Å]", "Bi3": "7 O at 2.18 to 2.66 Å [1 more O at 3.05 Å]", "Os": "6 O at 1.79 to 2.04 Å [OsO₆ octahedron, uneven bonds, angles 86 to 94°]", "O1": "4 Bi at 2.23 to 2.50 Å", "O2 and O4": "1 Os at 1.88 to 1.89 Å and 3 Bi at 2.43 to 2.64 Å", "O3": "1 Os at 1.84 Å and 2 Bi at 2.29 and 2.82 Å", "O5": "1 Os at 2.04 Å and 2 Bi at 2.23 and 2.27 Å", "O6": "1 Os at 1.79 Å and 2 Bi at 2.66 and 2.90 Å", "O7": "3 Bi (1 at 2.18, 1 at 2.19 and 1 at 2.35 Å)", "O8": "1 Os at 1.92 Å and 2 Bi at 2.30 and 2.55 Å"}, "shortest_distances_of_other_pairs_Å": {"Bi–Bi": 3.46, "Bi–Os": 3.49}, "lowest_mixture_of_other_formulas": [{"formula": "Bi2O3", "space_group": "P2_1/c", "share_of_atoms": 0.417, "formation_energy_eV_per_atom": -1.284, "structure_is_from": "the Materials Project"}, {"formula": "Bi2OsO6", "space_group": "Pca2_1", "share_of_atoms": 0.375, "formation_energy_eV_per_atom": -1.238, "structure_is_by_analogy": true}, {"formula": "OsO4", "space_group": "C2/c", "share_of_atoms": 0.208, "formation_energy_eV_per_atom": -1.023, "structure_is_from": "the Materials Project"}], "energy_above_that_mixture_meV_per_atom": -6}, "notes_on_the_results": {"notes": ["The crystal's relaxation began in space group Cmcm with 24 atoms in the primitive cell, and didn't keep that symmetry.", "Through its 7 O, Bi1 shares edges with 5 Bi and 1 Os, and corners with 4 Bi and 2 Os. Through their 7 O, Bi2 and Bi3 each share a face with 1 Bi, edges with 2 Bi and 1 Os, and corners with 5 Bi and 3 Os. Through its 6 O, Os shares edges with 3 Bi, and corners with 8 Bi.", "Another structure of this formula, one built by analogy with a form of La₃ReO₈, in space group Cmcm, lies 22 meV per atom above the crystal.", "The pattern of the opposed spins is in doubt, since the order that was lowest in rougher runs seems to lack a change of structure by which the ground state gained.", "The band gap is indirect, from a point near k = (0.48, −0.29, 0.38) to the zone-boundary point k = (0, 0.5, −0.5). The least direct gap lies at a point near k = (0.41, −0.6, 0.33). Here k is in the reciprocal axes of the conventional cell.", "Spin–orbit coupling changes the gap by at most a third, and on average narrows the direct gaps by under a third of the least one, so the bands are taken not to be inverted by it.", "Without a U, the gap in r²SCAN of a compound with moments on an open d shell can be several times too narrow."]}, "run_times": {"relaxation_and_ground_state": ["The learned potential PET-MAD, first guess at the structure, which DFT may not use (24 atoms): 23 s on 4 vCPUs (Intel Xeon).", "r²SCAN single point, 2 runs (24 atoms): 16 s (36 k-points, spin-polarised) and 24 s (72 k-points, light settings) on 4 vCPUs.", "r²SCAN single point, 30 runs (spin-polarised): from 9 s (24 atoms, 72 k-points, light settings) to 5.1 min (96 atoms, 96 k-points) on 16 vCPUs (Intel Xeon), summing to 26 min.", "r²SCAN relaxation, 7 runs (spin-polarised): from 44 s (24 atoms, 144 k-points, 9 steps) to 20 min (96 atoms, 96 k-points, 7 steps) on 16 vCPUs (Intel Xeon), summing to 45 min.", "r²SCAN relaxation (96 atoms, 96 k-points, spin-polarised, 2 steps): 7.8 min on 32 vCPUs (Intel Xeon).", "r²SCAN single point with band energies, 4 runs (24 atoms, spin-polarised): from 12 s (36 k-points, bands at 15 k-points) to 2.9 min (120 k-points, bands at 247 k-points) on 16 vCPUs, summing to 6.7 min.", "r²SCAN+SOC single point with band energies, 2 runs (24 atoms, 36 k-points): 2.2 min (bands at 15 k-points) and 2.6 min (with a search for the band edges over many further k-points) on 16 vCPUs (Intel Xeon).", "Together these used 26 vCPU-hours."]}}